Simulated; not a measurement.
{"formula": "Ca3PbCl8", "space_group": "R-3m", "property": "relaxed structure and formation energy", "method": {"name": "r²SCAN+rVV10", "program": "dft", "known_error": "On layered crystals in our tests, it missed measured formation enthalpies by 0.08 eV per atom and volumes by 1.9% on average. Its competing phases and elements may have used any of our builds. Put on one zero, their energies agreed within 0.13 meV per atom in nine of ten, but about one magnetic run in fifty ended in another state."}, "notes": ["A learned potential took the relaxation's first steps, and DFT finished it. No distortion of lower symmetry was looked for, except any that an order of spins or orbitals brings, so the crystal may be unstable against one.", "The values with spin–orbit coupling rest on a further run, with no atom moved. All the others leave it out. In our tests on four compounds of Pb, formation energies lay 0.12 eV per atom below measured enthalpies on average without the coupling, and 0.03 below with it.", "The hull is built from a list of measured and predicted phases of these elements, in the same method. Most of those were relaxed by a learned potential and then loosely by DFT, which in a few left the potential's cell as it was.", "Without spin–orbit coupling, which lowers free atoms of Tl, Pb, Bi and Po, the cohesive energy is too high.", "A label such as Cl1 counts that element's sites, in the structure's order.", "The formation energy is relative to fcc Ca, fcc Pb and Cl₂ molecules.", "Our list of phases has no other structure of this formula, so none was compared.", "Without spin–orbit coupling, the gap in r²SCAN+rVV10 of a halide of Tl or Pb is typically about 10% too narrow.", "With spin–orbit coupling a gap in r²SCAN+rVV10 is usually too narrow, so it needn't be nearer the real one than the gap without."], "structure": {"cell": {"a": 8.379, "c": 16.567}, "sites": [["Ca", "9d", 0.5, 0, 0.5], ["Pb", "3b", 0, 0, 0.5], ["Cl", "6c", 0, 0, 0.2498], ["Cl", "18h", 0.1592, 0.8408, 0.0831]], "relaxed_in": "r²SCAN+rVV10", "before_relaxation": {"source": "a calculated one from the Alexandria database", "space_group": "R-3m", "cell": {"a": 8.421, "c": 18.862}, "sites": [["Ca", "9d", 0.5, 0, 0.5], ["Pb", "3b", 0, 0, 0.5], ["Cl", "6c", 0, 0, 0.2401], ["Cl", "18h", 0.1592, 0.8408, 0.0913]]}}, "values": {"formation_energy_eV_per_atom": -2.428, "energy_above_hull_meV_per_atom": 44, "cohesive_energy_eV_per_atom": 4.12, "band_gap_eV": 4.54, "gap_is_direct": false, "least_direct_gap_eV": 4.89, "density_g_per_cm3": 3.02, "volume_Å3_per_atom": 27.98, "magnetic_order": "none", "formation_energy_with_spin_orbit_eV_per_atom": -2.402, "band_gap_with_spin_orbit_eV": 3.85, "least_direct_gap_with_spin_orbit_eV": 4.13, "dimensions_of_bonding": 2, "is_polar": false, "nearest_neighbours_Å": {"Ca–Cl": 2.74, "Pb–Cl": 2.88}, "neighbours": {"Ca": "6 Cl (4 at 2.74 and 2 at 2.78 Å) [CaCl₆ octahedron, angles 81 to 99°]", "Pb": "6 Cl at 2.88 Å [PbCl₆ octahedron, angles 81 to 99°]", "Cl1": "3 Ca at 2.78 Å", "Cl2": "2 Ca at 2.74 Å and 1 Pb at 2.88 Å"}, "lowest_mixture_of_other_formulas": [{"formula": "CaCl2", "space_group": "Pbca", "share_of_atoms": 0.75, "formation_energy_eV_per_atom": -2.808, "structure_is_by_analogy": true}, {"formula": "PbCl2", "space_group": "Pnma", "share_of_atoms": 0.25, "formation_energy_eV_per_atom": -1.464, "structure_is_from": "the Materials Project"}], "energy_above_that_mixture_meV_per_atom": 44}, "notes_on_the_results": {"notes": ["Through its 6 Cl, Ca shares edges with 4 Ca and 2 Pb. Through its 6 Cl, Pb shares edges with 6 Ca.", "The strongest bonds, judged by their lengths, form layers, and the shortest contact between those is Cl–Cl at 3.60 Å.", "The CaCl₂ in the mixture lies 10 meV per atom below a measured form, which is in space group Pnnm (COD 1011280).", "No moments survive from a start with parallel spins.", "The band gap is indirect, from the zone-boundary point k = (0, 0.5, 1) to a point near k = (0, 0, 0.33). The least direct gap lies at a point near k = (0.07, 0.13, 1.48). Here k is in the reciprocal axes of the conventional cell."]}, "run_times": {"relaxation_and_ground_state": ["The learned potential PET-MAD, first guess at the structure, which DFT may not use (12 atoms): 16 s on 4 vCPUs (AMD EPYC).", "r²SCAN+rVV10 single point, 2 runs (12 atoms, 3×3×3 k-mesh): 9 s and 12 s (spin-polarised) on 4 vCPUs (Intel Xeon).", "r²SCAN+rVV10 relaxation (12 atoms, 3×3×3 k-mesh, 7 steps): 28 s on 4 vCPUs (Intel Xeon).", "r²SCAN+rVV10 relaxation (12 atoms, 5×5×5 k-mesh, 2 steps): 7 s on 16 vCPUs (Intel Xeon).", "r²SCAN+rVV10 single point with band energies (12 atoms, 3×3×3 k-mesh, bands at 42 k-points): 12 s on 16 vCPUs (Intel Xeon).", "r²SCAN+rVV10 single point with band energies, 2 runs (12 atoms, 3×3×3 k-mesh): 12 s (bands at 31 k-points) and 14 s (bands at 15 k-points) on 4 vCPUs (Intel Xeon).", "r²SCAN+rVV10+SOC single point with band energies, 2 runs (12 atoms, 3×3×3 k-mesh): 16 s (bands at 11 k-points) and 20 s (with a search for the band edges over many further k-points) on 16 vCPUs (Intel Xeon).", "Together these used 21 vCPU-minutes."]}}